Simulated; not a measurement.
{"formula": "MgMn2AlGe2", "space_group": "P4mm", "property": "electric field gradients and quadrupole couplings", "method": {"name": "r²SCAN", "program": "dft", "known_error": "In our tests on 74 crystals, none a known magnet or with a U, 83 quadrupole couplings lay typically 10% from the measured ones, but small ones can be far off, and in four salts with nearly degenerate d orbitals Fe's Mössbauer splittings were mostly 1.6 to 3 times too large."}, "notes": ["The gradients are for atoms at rest. Vzz is the tensor's principal value of largest size. A coupling is the size of eQVzz/h, for the isotope's tabulated quadrupole moment Q (Stone, IAEA, INDC(NDS)-0833, 2021). A site's number counts its element's sites in the structure's order.", "The gradients are those of the magnetic state, whose order, uneven filling of the orbitals or slight distortion can give a site a gradient or an asymmetry that the structure's symmetry forbids. Where it makes a site's atoms differ, the largest is given. An NQR line leaves out the hyperfine field of that order, which would split it.", "The remaining notes are on the crystal's structure and ground state.", "r²SCAN can give a metal moments that are too large, or that the real one lacks, and can choose the wrong order.", "r²SCAN's large moments on Mn made several metals' volumes over 5% too large in our tests."], "caution": "Some of these results are doubtful; see the notes after them.", "values": {"sites": {"Mg": {"Vzz_1e21_V_per_m2": -1.04, "asymmetry": 0.0, "isotope": "25Mg", "quadrupole_coupling_size_MHz": 5.01, "highest_NQR_line_MHz": 1.5}, "Mn": {"Vzz_1e21_V_per_m2": -0.7, "asymmetry": 0.54, "isotope": "55Mn", "quadrupole_coupling_size_MHz": 5.61, "highest_NQR_line_MHz": 1.6}, "Al": {"Vzz_1e21_V_per_m2": -2.17, "asymmetry": 0.0, "Vzz_axis": "along c (towards a neighbouring Ge)", "isotope": "27Al", "quadrupole_coupling_size_MHz": 7.68, "highest_NQR_line_MHz": 2.31}, "Ge1": {"Vzz_1e21_V_per_m2": -8.2, "asymmetry": 0.0, "isotope": "73Ge", "quadrupole_coupling_size_MHz": 38.9, "highest_NQR_line_MHz": 6.48}, "Ge2": {"Vzz_1e21_V_per_m2": 0.28, "asymmetry": 0.0, "isotope": "73Ge", "quadrupole_coupling_size_MHz": 1.31, "highest_NQR_line_MHz": 0.218}}}, "structure": {"cell": {"a": 3.994, "c": 6.269}, "sites": [["Mg", "1a", 0, 0, 0], ["Mn", "2c", 0.5, 0, 0.3301], ["Al", "1b", 0.5, 0.5, 0.6461], ["Ge", "1a", 0, 0, 0.5843], ["Ge", "1b", 0.5, 0.5, 0.0661]], "relaxed_in": "r²SCAN", "starting_structure": "a calculated one from the Open Quantum Materials Database"}, "ground_state": {"method": "r²SCAN", "program": "dft", "energy_above_hull_meV_per_atom": 59, "magnetic_order": "antiferromagnetic"}, "notes_on_the_results": {"notes": ["By Löwdin's projections, Al's p orbital along the axis of Vzz holds 0.82 electrons, and the two across it 0.63 each on average. These counts move charge from anions to cations, so they compare only between sites with like neighbours, and to about 0.03 electron. In our tests an imbalance of under 0.2 electron followed the gradient poorly.", "At Mg, Mn, Ge1 and Ge2, a coarser mesh of k-points may change the gradient by up to a quarter, or by 0.04 × 10²¹ V/m² where it is small."]}, "run_times": {"this_property": ["r²SCAN single point with electric field gradients, 2 runs (6 atoms, spin-polarised): 45 s (1,694 k-points) and 80 s (4,046 k-points) on 16 vCPUs (AMD EPYC).", "r²SCAN single point (6 atoms, 968 k-points, spin-polarised): 33 s on 16 vCPUs (AMD EPYC).", "Together these used 42 vCPU-minutes."]}}